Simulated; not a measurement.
{"formula": "SrCaPdPt", "space_group": "Amm2", "property": "orbital make-up of the electronic states", "method": {"name": "r²SCAN, with Löwdin's projections of the states", "program": "our DFT code", "known_error": "In our tests on 61 crystals, our DFT code and VASP agreed within 0.05 eV on a centre and 1 point on a share nine times in ten, but another choice of orbitals often changes a share by 10 to 60% of itself, and typically moves a centre by 0.1 eV, or by 0.3 for an early metal's d and 0.7 for a metal's p."}, "notes": ["Our DFT code projects the states on free atoms' orbitals, made orthogonal by Löwdin's method, and our own script averages over energy, so counts and shares are approximate.", "A shell's centre is the mean energy of the middle 80% of its filled states, over all its element's atoms, and its marks are the means around their 10% and 90% points. Its count includes its share of the bonds, so a formally empty shell has one too.", "Energies are from the Fermi level, and states are counted down to −12 eV. A shell may have gaps between its marks, so its centre is a mean and needn't be a level. Weight in a distant band can pull a mark far out, and the centre too.", "Densities of states are of both spins, and are converged to about 5%, except beside narrow peaks and in dips. Those at the Fermi level are averaged over about 0.1 eV, so beside a steep edge they take in its tail.", "The rest of the states lies in shells that aren't named, such as most elements' outer s, or in no orbital, as between the atoms. Most metals' empty p shells aren't projected on, so their neighbours' counts and shares take in part of that weight.", "The empty d shells of Sr and Ca are projected on for the shares, and not for the counts.", "The d shells of Sr and Ca are wide enough to take in part of the neighbours' states, so their weight at the Fermi level can be too high.", "These states are calculated without spin–orbit coupling, which would split Pt 5d."], "caution": "The crystal's structure or ground state is in some doubt; see the notes after the results.", "values": {"filled_shells": {"Pd 4d": {"electrons_per_atom": 9.7, "centre_eV": -2.3, "lower_mark_eV": -3.3, "upper_mark_eV": -1.2}, "Pt 5d": {"electrons_per_atom": 9.5, "centre_eV": -2.28, "lower_mark_eV": -3.3, "upper_mark_eV": -1.1}}, "states_at_the_fermi_level_per_eV_per_atom": 0.19, "mean_states_per_eV_per_atom_in_ranges_from_the_fermi_level": {"−1.5 to 0 eV": 0.97, "−0.3 to 0 eV": 0.48, "0 to 0.3 eV": 0.11, "0 to 1.5 eV": 0.33}, "shares_at_the_fermi_level_percent": {"Sr 4d": 22, "Ca 3d": 15, "Pd 4d": 13, "Pt 5d": 12, "the rest": 38}, "states_at_the_fermi_level_per_eV_per_atom_of_its_element": {"Sr 4d": 0.17, "Ca 3d": 0.11, "Pd 4d": 0.1, "Pt 5d": 0.092}}, "structure": {"cell": {"a": 4.431, "b": 4.071, "c": 11.007}, "sites": [["Sr", "2a", 0, 0, 0], ["Ca", "2b", 0.5, 0, 0.2793], ["Pd", "2b", 0.5, 0, 0.5724], ["Pt", "2a", 0, 0, 0.72]], "relaxed_in": "r²SCAN", "starting_structure": "a calculated one from the Alexandria database"}, "ground_state": {"method": "r²SCAN", "program": "our DFT code", "energy_above_hull_meV_per_atom": 43, "magnetic_order": "none"}, "notes_on_the_results": {"notes": ["Within 1.5 eV of the Fermi level the density of states, per eV and atom and averaged over about 0.1 eV, is highest (2.93) at the lower end of that range. Within 1.5 eV of the Fermi level it is lowest (0.10) at +0.10 eV.", "The remaining notes are on the crystal's structure and ground state.", "The ground state's bands, in r²SCAN, touch or overlap only slightly, and that functional can close a real gap."]}, "run_times": {"this_property": ["Our DFT code, r²SCAN single point with density of states, 2 runs (4 atoms, 648 k-points, 4,335-point k-mesh for the density of states): 35 to 40 s each on 16 vCPUs (Intel Xeon).", "Of these, the runs added for the analysis of the shells (methods run: r²SCAN) used 11 vCPU-minutes.", "Of these, the runs added for the analysis of the Fermi level (methods run: r²SCAN) used 9.3 vCPU-minutes.", "A calculation may also rest on runs that weren't added for it."]}}